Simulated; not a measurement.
{"formula": "Gd2SiO5", "space_group": "P2_1/c", "property": "pair of antisites", "of": {"defect": "Gd and Si on each other's sites", "charge": 0}, "method": {"name": "r²SCAN supercell, relaxed in a fixed cell", "program": "dft", "known_error": "It wasn't checked against measurement; in seven tests a larger cell changed it by up to 0.34 eV, and may change it by more where the two atoms aren't neighbours or leave their sites."}, "notes": ["Two nearby atoms of unlike elements, from among Gd and Si, were exchanged in an antiferromagnetic supercell of 128 atoms that repeats every 11.9 Å, and all atoms were relaxed in the fixed cell.", "Only the neutral defect was calculated, though in a crystal with a gap a charged one may cost less.", "An element's sites are numbered in the order in which the structure lists them.", "The remaining notes are on the crystal's structure and ground state.", "The gap in r²SCAN is typically 20 to 30% too narrow, by our tests.", "r²SCAN can choose the wrong magnetic order, or give one to a crystal that really has none."], "caution": "The crystal's structure or ground state is in some doubt; see the notes after the results.", "structure": {"cell": {"a": 9.138, "b": 7.045, "c": 6.749, "beta": 107.44}, "sites": [["Gd", "4e", 0.0258, 0.1246, 0.2338], ["Gd", "4e", 0.3858, 0.1462, 0.0831], ["Si", "4e", 0.2979, 0.5868, 0.039], ["O", "4e", 0.1152, 0.637, 0.9925], ["O", "4e", 0.1165, 0.1203, 0.948], ["O", "4e", 0.2949, 0.0695, 0.356], ["O", "4e", 0.3666, 0.0427, 0.7452], ["O", "4e", 0.404, 0.7311, 0.5494]], "relaxed_in": "r²SCAN", "starting_structure": "a calculated one from the Materials Project"}, "values": {"energy_to_exchange_two_nearby_atoms_eV": 4.93}, "ground_state": {"method": "r²SCAN", "program": "dft", "energy_above_hull_meV_per_atom": 0, "magnetic_order": "antiferromagnetic", "kind_of_order_is_decided_in_this_method": false}, "notes_on_the_results": {"notes": ["The cheapest pair is Gd1–Si (3.09 Å), whose exchange takes 4.93 eV.", "The mean distance to the atoms that were nearest to each site goes from 2.39 to 2.26 Å with Si on Gd1's site (7 O, which end at 1.67 to 3.79 Å) and from 1.63 to 2.18 Å with Gd on Si's site (4 O, which end at 2.08 to 2.25 Å). The distances that shorten by 0.4 Å or more, to under 3.6 Å, are 1 Gd–O from 2.78 to 2.30 Å, 1 Gd–Gd from 4.02 to 3.50 Å, 1 Gd–O from 3.82 to 2.39 Å, 2 O–Si from 2.30 to 1.70 Å, 1 Gd–O from 3.92 to 2.56 Å, 3 O–Si from 2.35 to 1.78 Å and 34 more, which may include new bonds. Besides, 1 Gd and 6 O move by 0.6 to 1.5 Å.", "The exchanged atoms' moments: Gd +6.7 μB, against +6.9 on its own site. Each is counted in a sphere whose size follows the atom's shortest bond, so part of a change can come from that. The crystal's gap in r²SCAN is 4.76 eV, and the swap leaves 6.0 empty states in it, about 4.3 eV above the valence band. Further empty levels lie down to about 0.3 eV under the conduction band, and its filled levels lie up to about 0.3 eV above the valence band.", "A learned potential (PET-OMat) gave DFT its first guesses. It also pushed the atoms around this pair to look for other minima, and the lowest that it reached in that way led DFT to a higher form. Also relaxed: Gd1–Si (3.09 Å) from a pushed guess, 0.36 eV higher; Gd2–Si (3.26 Å), 0.56 eV higher. A further pair was relaxed only with that potential, which puts Gd2–Si (3.20 Å) higher, though it can misrank them.", "The remaining notes are on the crystal's structure and ground state.", "The magnetic order is undecided, since the lowest states are too close to rank with confidence.", "The gap depends on the order: in r²SCAN and on the same k-points, another state, with a net moment of 3.5 μB per formula unit, has a gap that is 0.08 eV narrower."]}, "run_times": {"this_property": ["The learned potential PET-OMat, relaxations of a supercell with an antisite pair (128 atoms, 3 defect positions): 3.7 min on 16 vCPUs (Intel Xeon).", "r²SCAN relaxation in a fixed cell, 4 runs (128 atoms, 4 k-points, spin-polarised): from 98 s (6 steps) to 3.3 min (12 steps) on 16 vCPUs (AMD EPYC), summing to 9.4 min.", "r²SCAN single point, 5 runs (spin-polarised): from 28 s (32 atoms, 48 k-points) to 3.2 min (128 atoms, 12 k-points) on 16 vCPUs (AMD EPYC), summing to 7.0 min.", "r²SCAN single point (32 atoms, 16 k-points, spin-polarised): 38 s on 4 vCPUs (AMD EPYC).", "Together these used 5.4 vCPU-hours.", "Its runs, timed or not, include those on the perfect crystal."]}}